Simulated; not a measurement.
{"material": "3 layers of MoSe₂, stacked as AbA BaB AbA", "series": ["3 layers of MoSe₂: the stacking changes"], "method": "Plane-wave PAW DFT in VASP, with static nuclei and a dipole correction, for a free-standing stack. It's relaxed in r²SCAN+rVV10 at 380 eV and 12×12 k-points, and again in each of rev-vdW-DF2, optB86b-vdW and LDA, on that method's own lattice. The lattice is the lone layer's. HSE06-D3(BJ) gives single points on the r²SCAN+rVV10 structures, at 350 eV and 9×9 k-points. Levels are generalised Kohn–Sham ones, on the mesh and the lines of symmetry, or for HSE06 on its mesh and at the main method's edges and valleys. Spin–orbit coupling is left out unless it's named, and starts with spin were tried in r²SCAN+rVV10. Each layer's type of structure is assumed, and it may never have been made in that form. The stacking is chosen, and keeps its threefold symmetry. It needn't be the lowest. The FFT grids are set by hand, so that compared runs share them, and VASP warns wherever one is under its accurate size.", "definitions": "A stacking's letters are its planes' sites from the bottom, with capitals for the anions and a space between layers. Two layers are parallel if the sites run the same way from the first plane of each to its second. The binding energy is against the layers alone on the same lattice, per area of one interface, and a spacing is between the facing planes of atoms. The potential's step is the electrostatic potential in the vacuum above less that below, and so is positive where the dipole points up. An electron's vacuum level is that much higher below than above. The polarisation is the dipole per area, which is ε₀ times the step. The moved electrons are those that cross the middle of a gap as the layers are put together.", "known_errors": ["Against measurements, r²SCAN+rVV10's mean absolute error, as a share of their mean, is 16% for the steps of BN's and four dichalcogenides' parallel stacks of 2 to 6 layers (chiefly Wang et al., arXiv:2108.07659, and Cao et al., arXiv:2407.20303; 14 values, mostly too low; 18% in changes between like cases, with 13 of 16 the right way; mark met); 0.3% for hexagonal layers' lattice constants, against their bulk crystals' (11 values, mostly too high; 2.2% in changes between like cases, with 53 of 53 the right way; mark met); 1.6% for the distances between layers' middles, against their bulk crystals' (13 values, mostly too high; 3.4% in changes between like cases, with 67 of 67 the right way; mark met). The marks are our own, and were set beforehand.", "r²SCAN+rVV10's steps are 10% off measured ones in bilayers and 20% in thicker stacks, for BN and dichalcogenides. It puts MoS₂'s above those of WS₂, MoSe₂ and WSe₂, where the one study of all four puts it lowest.", "The LDA has no long-range dispersion. Its binding energies in an early sample of bilayers differ from r²SCAN+rVV10's by 34% (144 cases, mostly below, and 50% at worst).", "Band edges and gaps weren't checked against measurements. These methods' gaps, HSE06's included, are usually under a free layer's quasiparticle gap."], "layers": [{"layer": "MoSe₂", "structure": "trigonal prismatic (H)", "r²SCAN+rVV10": {"own_lattice_constant_A": 3.302, "strain_percent": 0.0, "size_of_its_own_step_V": 0.0}}], "each_layer_against_the_one_below": ["antiparallel", "antiparallel"], "lattice_constant_A": {"r²SCAN+rVV10": 3.302, "rev-vdW-DF2": 3.294, "optB86b-vdW": 3.291, "LDA": 3.244}, "binding_energy_meV_per_A2": {"r²SCAN+rVV10": 21.98, "LDA": 13.65}, "spacings_from_the_bottom_A": {"r²SCAN+rVV10": [3.25, 3.25], "rev-vdW-DF2": [3.165, 3.165], "optB86b-vdW": [3.174, 3.174], "LDA": [3.051, 3.051]}, "potential's_step_mV": {"r²SCAN+rVV10": 0.0, "rev-vdW-DF2": 0.0, "optB86b-vdW": 0.0, "LDA": 0.0, "HSE06-D3(BJ)": 0.0}, "methods_agree_on_its_sign": "too small to tell", "polarisation_pC_per_m": {"r²SCAN+rVV10": 0.0, "rev-vdW-DF2": 0.0, "optB86b-vdW": 0.0, "LDA": 0.0, "HSE06-D3(BJ)": 0.0}, "rise_of_the_mean_potential_at_the_atoms_from_each_layer_to_the_next_mV": {"r²SCAN+rVV10": [7.2, -7.2], "rev-vdW-DF2": [9.6, -9.6], "rev-vdW-DF2 with spin–orbit coupling": [9.5, -9.5], "optB86b-vdW": [8.8, -8.8], "LDA": [13.6, -13.6], "HSE06": [7.5, -7.5]}, "electrons_moved_up_across_each_gap_1e12_per_cm2": {"r²SCAN+rVV10": [-0.09, 0.09]}, "gap_eV": {"r²SCAN+rVV10": 1.185, "rev-vdW-DF2": 1.0, "rev-vdW-DF2 with spin–orbit coupling": 0.987, "optB86b-vdW": 1.024, "LDA": 0.913, "HSE06": 1.606}, "valence_and_conduction_edges_against_the_vacuum_above_eV": {"r²SCAN+rVV10": [-5.287, -4.102], "rev-vdW-DF2": [-5.282, -4.281], "rev-vdW-DF2 with spin–orbit coupling": [-5.266, -4.279], "optB86b-vdW": [-5.246, -4.221], "LDA": [-5.239, -4.326], "HSE06": [-5.49, -3.885]}, "their_places": {"r²SCAN+rVV10": ["Γ, with 20%, 59% and 20% on the layers from the bottom", "0.56 of the way from Γ to K, with 25%, 50% and 25% on the layers from the bottom"], "rev-vdW-DF2 with spin–orbit coupling": ["Γ, with 20%, 60% and 20% on the layers from the bottom", "0.56 of the way from Γ to K, with 24%, 52% and 24% on the layers from the bottom"], "HSE06": ["Γ, with 20%, 59% and 20% on the layers from the bottom", "0.56 of the way from Γ to K, with 25%, 50% and 25% on the layers from the bottom"]}, "r²SCAN+rVV10_structure": {"cell_A": [[2.8598, -1.6511, 0.0], [2.8598, 1.6511, 0.0], [0.0, 0.0, 31.0]], "fractional_positions": {"Se": "0.0000 0.0000 0.2344; 0.0000 0.0000 0.3415; 0.3333 0.3333 0.4464; 0.3333 0.3333 0.5536; 0.0000 0.0000 0.6585; 0.0000 0.0000 0.7656", "Mo": "0.3333 0.3333 0.2879; 0.0000 0.0000 0.5000; 0.3333 0.3333 0.7121"}}, "run_times": ["r²SCAN+rVV10 relaxation in VASP, 3 runs (3 atoms): 43 to 107 s each on 8 vCPUs (AMD EPYC).", "r²SCAN+rVV10 relaxation in VASP (9 atoms): 346 s on 16 vCPUs (Intel Xeon).", "r²SCAN+rVV10 single point and bands in VASP (9 atoms): 181 s on 16 vCPUs (AMD EPYC).", "rev-vdW-DF2 relaxation in VASP, 3 runs (3 to 9 atoms): 34 to 222 s each on 8 vCPUs (AMD EPYC).", "rev-vdW-DF2 single point and bands in VASP (9 atoms): 102 s on 16 vCPUs (AMD EPYC).", "rev-vdW-DF2 single point and bands with spin–orbit coupling in VASP (9 atoms): 328 s on 32 vCPUs (AMD EPYC).", "optB86b-vdW relaxation in VASP, 3 runs (3 to 9 atoms): 41 to 301 s each on 8 vCPUs (AMD EPYC, Intel Xeon).", "optB86b-vdW single point and bands in VASP (9 atoms): 98 s on 16 vCPUs (Intel Xeon).", "LDA relaxation in VASP, 3 runs (3 to 9 atoms): 23 to 184 s each on 8 vCPUs (AMD EPYC, Intel Xeon).", "LDA single point and bands in VASP (9 atoms): 70 s on 16 vCPUs (AMD EPYC).", "r²SCAN+rVV10 single points with spin in VASP (9 atoms): 736 s on 16 vCPUs (AMD EPYC).", "r²SCAN+rVV10 single points of the layers, together and alone, in VASP (9 atoms): 237 s on 16 vCPUs (AMD EPYC).", "HSE06-D3(BJ) single point in VASP (9 atoms): 1,719 s on 32 vCPUs (AMD EPYC)."]}